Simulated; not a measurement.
{"formula": "ScIn(AsO4)2", "space_group": "I-4m2", "property": "band gap under pressure", "method": {"name": "r²SCAN, from cells of slightly less and more volume with the shape and atoms relaxed, at 0 K", "program": "dft", "known_error": "In our tests of r²SCAN on nine mostly stiff crystals without moments, the gap's dE/d ln V was on average 1.0 eV from the measured one and its dE/dP 7 meV per GPa, though a soft crystal's error per GPa can be many times that."}, "notes": ["The remaining notes are on the crystal's structure and ground state.", "The gap in r²SCAN is typically 20 to 30% too narrow, by our tests."], "values": {"gap_slope_with_pressure_meV_per_GPa": 47.0, "gap_slope_with_log_volume_eV": -7.13, "least_direct_gap_slope_with_log_volume_eV": -6.99, "hydrostatic_bulk_modulus_GPa": 152}, "structure": {"cell": {"a": 6.783, "c": 6.158}, "sites": [["Sc", "2a", 0, 0, 0], ["In", "2c", 0, 0.5, 0.25], ["As", "2b", 0, 0, 0.5], ["As", "2d", 0, 0.5, 0.75], ["O", "8i", 0.1831, 0, 0.6855], ["O", "8i", 0.3123, 0, 0.0701]], "relaxed_in": "r²SCAN", "starting_structure": "a calculated one from the Alexandria database"}, "ground_state": {"method": "r²SCAN", "program": "dft", "energy_above_hull_meV_per_atom": 15, "band_gap_eV": 3.68, "magnetic_order": "none"}, "notes_on_the_results": {"notes": ["With 2% less and more volume (steps of 0.02 in ln V), and the shape and atoms relaxed, the pressure changes by +3.23 and −2.84 GPa, which is a bulk modulus of 152 GPa. Each 1% of volume changes a by 0.44% and c by 0.12%.", "The r²SCAN gap changes by +146 meV when squeezed and by −140 meV when stretched, so dE/d ln V is −7.13 eV and dE/dP is 47.0 meV per GPa.", "The least direct gap changes by +143 meV when squeezed and by −137 meV when stretched, so its dE/d ln V is −6.99 eV and its dE/dP is 46.1 meV per GPa."]}, "run_times": {"this_property": ["r²SCAN relaxation in a fixed cell, 5 runs (12 atoms, 256 k-points): from 7 s (3 steps) to 11 s (4 steps) on 16 vCPUs (AMD EPYC), summing to 43 s.", "r²SCAN single point with band energies, 3 runs (12 atoms, 4×4×4 k-mesh): from 10 s to 12 s (both of those: bands at 39 k-points) on 4 vCPUs (AMD EPYC), summing to 33 s.", "Together these used 14 vCPU-minutes."]}}